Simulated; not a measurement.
{"formula": "V5Ge3", "space_group": "I4/mcm", "property": "relaxed structure and ground state", "method": {"name": "revPBE", "program": "dft", "in_general": "The crystal is relaxed with density functional theory in a plane-wave PAW code, using revPBE, a GGA functional, with spin. DFT starts from a learned potential's guess (PET-MAD or PET-OMat) where that lies near the starting structure, and from the starting structure too where the guess goes far. A few collinear magnetic orders are tried wherever a moment survives, and the relaxation keeps the starting symmetry unless such an order lowers it. All this is at 0 K, for perfectly ordered crystals, without zero-point energy, spin–orbit coupling, a Hubbard U or long-range dispersion forces."}, "structure": {"cell": {"a": 9.623, "c": 4.872}, "sites": [["V", "4b", 0, 0.5, 0.25], ["V", "16k", 0.0754, 0.2288, 0], ["Ge", "4a", 0, 0, 0.25], ["Ge", "8h", 0.1659, 0.6659, 0]], "relaxed_in": "revPBE", "starting_structure": "a calculated one from the Materials Project", "before_relaxation": {"space_group": "I4/mcm", "cell": {"a": 9.576, "c": 4.853}, "sites": [["V", "4b", 0, 0.5, 0.25], ["V", "16k", 0.0749, 0.2286, 0], ["Ge", "4a", 0, 0, 0.25], ["Ge", "8h", 0.1664, 0.6664, 0]]}}, "values": {"volume_Å3_per_atom": 14.1, "density_g_per_cm3": 6.96, "formation_energy_eV_per_atom": -0.354, "band_gap_eV": 0.0, "magnetic_order": "none"}, "notes_on_the_results": {"notes": ["Relaxed V₅Ge₃: space group I4/mcm, 16 atoms in the primitive cell, 14.10 Å³ per atom, 6.96 g/cm³", "Neighbours: V1 has 10 V (2 at 2.44 and 8 at 2.97 Å) and 4 Ge at 2.56 Å. V2 has 6 Ge at 2.53 to 2.78 Å and 9 V at 2.66 to 3.28 Å. Ge1 has 2 Ge at 2.44 Å and 8 V at 2.62 Å. Ge2 has 10 V (2 at 2.53, 4 at 2.56 and 4 at 2.78 Å).", "Formation energy: −0.354 eV per atom, from bcc V (space group Im-3m) and Ge (space group Fd-3m).", "Magnetism: no moments. No lower state came from starting with parallel or opposed spins.", "Band gap (revPBE): none, so it is a metal. The density of states at the Fermi level, averaged over about 0.1 eV, is 0.63 per eV per atom."]}, "run_times": {"this_calculation": ["revPBE single point, 13 runs (16 atoms): from 9 s (45 k-points, spin-polarised) to 46 s (160 k-points, spin-polarised, light settings) on 4 vCPUs (AMD EPYC), summing to 4.7 min.", "revPBE single point, 3 runs (32 atoms, 80 k-points, spin-polarised, light settings): 22 to 27 s each on 16 vCPUs, summing to 73 s.", "revPBE relaxation (16 atoms, 160 k-points, 5 steps): 16 s on 4 vCPUs (AMD EPYC).", "revPBE single point with band energies (16 atoms, 192 k-points, bands at 129 k-points): 9 s on 16 vCPUs (AMD EPYC).", "Together these used 42 vCPU-minutes."]}}